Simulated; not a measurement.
{"series": "Loss of NMe2 from M(MeCp)(NMe2)3 as a radical, in the gas", "what_changes": "the central atom, M", "about": "These values are gathered from the members' own records, and the series may have further members that aren't given here. A pair of members is compared in the methods that have both. The methods disagree on it if two put it in opposite orders, each by more than any stated margin, and it's otherwise too close to tell if one is within that margin. Signs are counted likewise. A percentage is null where the mean size is within the margin. Agreement between methods doesn't show that they're right.", "quantities": [{"quantity": "the reaction's enthalpy at 298 K, in kJ/mol", "methods_and_checks": ["Single points, in Gaussian bases, on PBE0-D3(BJ) structures, with shared vibrational and spin–orbit terms. CCSD(T) is in a triple-zeta basis, with MP2's correction to quadruple zeta. A member may never have been made. The check that follows covers only the members that are marked as within it. On 30 measured transition metals' bond enthalpies (nearly all to F, Cl or methyl, and none of them to Zr or Hf), ωB97M-V is off by a mean of 18 kJ/mol (4.8%), and passes the marks that were set beforehand."], "members": [{"member": "Ti(MeCp)(NMe2)3", "note": "ωB97M-V's reaction energy is 42 kJ/mol below CCSD(T)'s 311 (both electronic), so the main value is unsure.", "ωB97M-V": 256.3, "PBE0-D3(BJ)": 258.4, "r²SCAN-D4": 272.3, "ωB97M(2)": 292.9, "CCSD(T)": 298.6}, {"member": "Zr(MeCp)(NMe2)3", "ωB97M-V": 346.3, "PBE0-D3(BJ)": 332.5, "r²SCAN-D4": 324.1, "ωB97M(2)": 353.1}, {"member": "Hf(MeCp)(NMe2)3", "ωB97M-V": 376.1, "PBE0-D3(BJ)": 357.6, "r²SCAN-D4": 348.8, "ωB97M(2)": 382.9}], "agreement": {"margin": 4.0, "all methods": {"on_each_member's_sign": {"agree": 3, "disagree": 0}, "on_each_pair's_order": {"agree": 3, "disagree": 0}}, "PBE0-D3(BJ) against ωB97M-V": {"on_each_member's_sign": {"agree": 3, "disagree": 0}, "on_each_pair's_order": {"agree": 3, "disagree": 0}, "mean_difference": -10.1, "mean_absolute_difference_as_percent_of_the_mean_size": 3.5, "mean_absolute_difference_in_changes_between_members_as_percent_of_their_mean_size": 17.2}, "r²SCAN-D4 against ωB97M-V": {"on_each_member's_sign": {"agree": 3, "disagree": 0}, "on_each_pair's_order": {"agree": 3, "disagree": 0}, "mean_difference": -11.2, "mean_absolute_difference_as_percent_of_the_mean_size": 6.7, "mean_absolute_difference_in_changes_between_members_as_percent_of_their_mean_size": 36.1}, "ωB97M(2) against ωB97M-V": {"on_each_member's_sign": {"agree": 3, "disagree": 0}, "on_each_pair's_order": {"agree": 3, "disagree": 0}, "mean_difference": 16.7, "mean_absolute_difference_as_percent_of_the_mean_size": 5.1, "mean_absolute_difference_in_changes_between_members_as_percent_of_their_mean_size": 24.9}}}, {"quantity": "the length of the bond that breaks, in Å", "methods_and_checks": ["Relaxed in PBE0-D3(BJ), in the DFT code. On 33 measured gas-phase bond lengths, PBE0-D3(BJ) is off by a mean of 0.009 Å (0.5%), and passes the marks that were set beforehand."], "members": [{"member": "Ti(MeCp)(NMe2)3", "PBE0-D3(BJ)": 1.922}, {"member": "Zr(MeCp)(NMe2)3", "PBE0-D3(BJ)": 2.069}, {"member": "Hf(MeCp)(NMe2)3", "PBE0-D3(BJ)": 2.05}]}]}